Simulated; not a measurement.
{"formula": "YScO2Se", "space_group": "P2_1/m", "property": "band gap", "method": {"name": "HSE06, without phonons or spin–orbit coupling, but for the values that name the coupling", "program": "dft", "known_error": "In our tests on 150 semiconductors to which it gave 1 to 4 eV, HSE06 missed the measured gap by 0.3 eV on average, and was up to about 1 eV too narrow in ionic ones."}, "notes": ["HSE06's band edges were sought on its k-mesh, at points where the ground state's bands lie at or near their edges, and where its own levels pointed to a narrower gap. So a place that symmetry doesn't fix is usually taken from those bands, and is only rough.", "Coordinates of k are in the reciprocal axes of the conventional cell."], "structure": {"cell": {"a": 6.378, "b": 3.935, "c": 7.322, "beta": 110.66}, "sites": [["Y", "2e", 0.1879, 0.25, 0.4343], ["Sc", "2e", 0.1562, 0.25, 0.9269], ["O", "2e", 0.9691, 0.25, 0.1038], ["O", "2e", 0.9861, 0.25, 0.6333], ["Se", "2e", 0.5328, 0.25, 0.2551]], "relaxed_in": "r²SCAN", "starting_structure": "a calculated one from the Alexandria database"}, "values": {"band_gap_eV": 3.25, "gap_type": "indirect", "valence_top_at": "Γ", "conduction_bottom_at": "near k = (0.5, 0.45, −0.5)", "least_direct_gap_eV": 3.81, "least_direct_gap_at": "zone-boundary point k = (0.5, 0, 0)", "band_gap_with_spin_orbit_eV": 3.22}, "ground_state": {"method": "r²SCAN", "program": "dft", "energy_above_hull_meV_per_atom": 5, "band_gap_eV": 2.7, "magnetic_order": "none"}, "notes_on_the_results": {"notes": ["The gap with spin–orbit coupling is HSE06's, less the 0.03 eV that the coupling takes from the gap in r²SCAN on this structure."]}, "run_times": {"this_property": ["HSE06 single point with band energies (10 atoms, 54 k-points, bands at 5 k-points): 18 s on 16 vCPUs (AMD EPYC).", "r²SCAN+SOC single point with band energies (10 atoms, 54 k-points, with a search for the band edges over many further k-points): 7 s on 16 vCPUs (AMD EPYC).", "Together these used 6.7 vCPU-minutes.", "Of these, the runs added for a study of the band edges with spin–orbit coupling (methods run: r²SCAN+SOC) used 1.9 vCPU-minutes.", "A calculation may also rest on runs that weren't added for it."]}}